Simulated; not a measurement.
{"formula": "C11H17CdCl2N3", "space_group": "P-1", "property": "relaxed structure and formation energy", "method": {"name": "r²SCAN+rVV10", "program": "dft", "known_error": "On molecular and organic crystals with hydrogen in our tests, none with a Hubbard U, it put 14 formation energies 0.1 eV per atom below their measured enthalpies, and made volumes 5% too small, on average. Its competing phases and elements may have used any of our builds. Put on one zero, their energies agreed within 0.13 meV per atom in nine of ten, but about one magnetic run in fifty ended in another state."}, "notes": ["The hull is built from a list of measured and predicted phases of these elements, in the same method. Most of those were relaxed by a learned potential and then loosely by DFT, which in a few left the potential's cell as it was.", "The formation energy leaves out zero-point energy, which matters with so much hydrogen.", "The cohesive energy is relative to free atoms, and not to free molecules.", "An organic compound can lie far above the hull and still keep, since its bonds change only over high barriers.", "The groups are judged by their atoms' distances, and leave out bonds to metals.", "A label such as N1 counts that element's sites, in the structure's order.", "The formation energy is relative to N₂ molecules, H₂ molecules, hcp Cd, graphite and Cl₂ molecules.", "Our list of phases has no other structure of this formula, so none was compared.", "In a crystal of molecules, the gap in r²SCAN+rVV10 was typically 35 to 45% narrower than by G₀W₀ in our tests."], "structure": {"cell": {"a": 7.521, "b": 8.781, "c": 11.745, "alpha": 98.36, "beta": 104.83, "gamma": 110.72}, "sites": [["N", "2i", 0.0483, 0.4179, 0.3204], ["N", "2i", 0.0463, 0.7116, 0.2731], ["N", "2i", 0.3353, 0.7726, 0.1109], ["H", "2i", -0.0204, 0.8173, 0.0635], ["H", "2i", 0.0754, 0.108, 0.7353], ["H", "2i", 0.0547, 0.6428, 0.9693], ["H", "2i", 0.0653, 0.9263, 0.5736], ["H", "2i", 0.0925, 0.0327, 0.138], ["H", "2i", 0.1821, 0.2518, 0.34], ["H", "2i", 0.212, 0.3394, 0.6788], ["H", "2i", 0.1877, 0.9691, 0.3389], ["H", "2i", 0.2592, 0.7515, 0.921], ["H", "2i", 0.2407, 0.5622, 0.9649], ["H", "2i", 0.3446, 0.8482, 0.5515], ["H", "2i", 0.3642, 0.5913, 0.6129], ["H", "2i", 0.3465, 1.0028, 0.075], ["H", "2i", 0.3618, 0.1147, 0.7793], ["H", "2i", 0.4029, 0.1028, 0.9336], ["H", "2i", 0.4201, 1.0055, 0.2301], ["H", "2i", 0.4274, 0.2973, 0.8978], ["Cd", "2i", 0.2859, 0.6069, 0.2539], ["C", "2i", 0.0582, 0.281, 0.3517], ["C", "2i", 0.0952, 0.3789, 0.6935], ["C", "2i", 0.0608, 0.8768, 0.2599], ["C", "2i", 0.0799, 0.8177, 0.601], ["C", "2i", 0.1, 0.5374, 0.6659], ["C", "2i", 0.1002, 0.9116, 0.1435], ["C", "2i", 0.2145, 0.6763, 0.9841], ["C", "2i", 0.2351, 0.7739, 0.5884], ["C", "2i", 0.2462, 0.631, 0.6216], ["C", "2i", 0.308, 0.9307, 0.1409], ["C", "2i", 0.4509, 0.1828, 0.874], ["Cl", "2i", 0.3534, 0.379, 0.1451], ["Cl", "2i", 0.4126, 0.2099, 0.5651]], "relaxed_in": "r²SCAN+rVV10", "before_relaxation": {"source": "a measured one from the Crystallography Open Database", "space_group": "P-1", "cell": {"a": 7.641, "b": 9.031, "c": 11.86, "alpha": 97.81, "beta": 103.95, "gamma": 111.11}, "sites": [["N", "2i", 0.0558, 0.4255, 0.3222], ["N", "2i", 0.0622, 0.7123, 0.2756], ["N", "2i", 0.3431, 0.7665, 0.1104], ["H", "2i", 0.0183, 0.8189, 0.0798], ["H", "2i", 0.039, 0.1123, 0.7357], ["H", "2i", 0.0835, 0.6324, 0.9826], ["H", "2i", 0.0829, 0.9057, 0.5873], ["H", "2i", 0.106, 0.0078, 0.1352], ["H", "2i", 0.1578, 0.2565, 0.3427], ["H", "2i", 0.175, 0.3374, 0.6838], ["H", "2i", 0.1891, 0.9574, 0.3288], ["H", "2i", 0.2448, 0.7408, 0.9331], ["H", "2i", 0.2529, 0.5808, 0.9666], ["H", "2i", 0.3355, 0.831, 0.5684], ["H", "2i", 0.3408, 0.5929, 0.6189], ["H", "2i", 0.3495, 0.9808, 0.0789], ["H", "2i", 0.364, 0.1317, 0.8014], ["H", "2i", 0.4126, 0.1289, 0.9371], ["H", "2i", 0.4175, 0.9875, 0.2155], ["H", "2i", 0.4293, 0.2924, 0.9], ["Cd", "2i", 0.2964, 0.6085, 0.2562], ["C", "2i", 0.057, 0.2875, 0.351], ["C", "2i", 0.0781, 0.3739, 0.6916], ["C", "2i", 0.0813, 0.8757, 0.2619], ["C", "2i", 0.0876, 0.8108, 0.6073], ["C", "2i", 0.0909, 0.5312, 0.6653], ["C", "2i", 0.1193, 0.9073, 0.1458], ["C", "2i", 0.2205, 0.6719, 0.9875], ["C", "2i", 0.2372, 0.7664, 0.5958], ["C", "2i", 0.2401, 0.6249, 0.6255], ["C", "2i", 0.3196, 0.9216, 0.1391], ["C", "2i", 0.4472, 0.1931, 0.8813], ["Cl", "2i", 0.3452, 0.3808, 0.1484], ["Cl", "2i", 0.4124, 0.2142, 0.5708]]}}, "values": {"formation_energy_eV_per_atom": -0.197, "energy_above_hull_meV_per_atom": 161, "cohesive_energy_eV_per_atom": 4.4, "band_gap_eV": 2.51, "gap_is_direct": true, "least_direct_gap_eV": 2.51, "density_g_per_cm3": 1.84, "volume_Å3_per_atom": 9.96, "magnetic_order": "none", "covalent_groups_of_non_metals_per_formula_unit": {"C11H17N3": 1}, "dimensions_of_bonding": 0, "is_polar": false, "nearest_neighbours_Å": {"H–C": 1.08, "N–C": 1.27, "N–Cd": 2.34, "Cd–Cl": 2.49}, "neighbours": {"N1": "2 C at 1.33 and 1.34 Å (119° apart) and 1 Cd at 2.36 Å", "N2": "2 C at 1.27 and 1.45 Å (119° apart) and 1 Cd at 2.34 Å", "N3": "3 C (2 at 1.47 and 1 at 1.48 Å) and 1 Cd at 2.39 Å", "H1, H2, H3, H4, H5, H6, H7, H8, H9, H10, H11, H12, H13, H14, H15, H16 and H17": "1 C at 1.08 to 1.10 Å", "Cd": "3 N (1 at 2.34, 1 at 2.36 and 1 at 2.39 Å) and 2 Cl at 2.49 Å [CdN₃Cl₂ square pyramid]", "C1 and C2": "1 H at 1.08 to 1.09 Å, 1 N at 1.27 to 1.33 Å and 1 C at 1.39 to 1.46 Å (N–C–C 120 to 122°)", "C3 and C10": "2 H at 1.09 to 1.10 Å (106 to 108° apart), 1 N at 1.45 to 1.48 Å and 1 C at 1.52 Å (N–C–C 113 to 116°)", "C4, C8 and C9": "1 H at 1.08 Å and 2 C at 1.39 Å (C–C–C 118 to 119°)", "C5": "1 N at 1.34 Å and 2 C at 1.39 and 1.46 Å", "C6": "2 H at 1.09 and 1.10 Å (106° apart) and 2 C at 1.52 Å (C–C–C 114°)", "C7 and C11": "3 H at 1.09 to 1.10 Å and 1 N at 1.47 Å", "Cl1 and Cl2": "1 Cd at 2.49 Å"}, "lowest_mixture_of_other_formulas": [{"formula": "Cd(NH3)2Cl2", "space_group": "C2/m", "share_of_atoms": 0.324, "formation_energy_eV_per_atom": -0.738, "structure_is_from": "the Materials Project"}, {"formula": "CH4", "space_group": "I-43m", "share_of_atoms": 0.294, "formation_energy_eV_per_atom": -0.258, "structure_is_from": "the Materials Project"}, {"formula": "C", "share_of_atoms": 0.265}, {"formula": "NH3", "space_group": "P2_13", "share_of_atoms": 0.118, "formation_energy_eV_per_atom": -0.365, "structure_is_from": "the Materials Project"}], "energy_above_that_mixture_meV_per_atom": 161}, "measured": ["Measured at an unlisted temperature: a = 7.641 Å, b = 9.031 Å, c = 11.860 Å, α = 97.81°, β = 103.95° and γ = 111.11° (Lin et al., Acta Crystallographica E, 2008; COD 2220039). The relaxed volume is 5.7% smaller. In the measured cell, the relaxed fractional coordinates put every atom but H within 0.17 Å of its measured place, and every H within 0.31 Å. A measured place of H is often rough, above all where it was found with X-rays, which hardly see H and put it too near the atom that it is bonded to."], "notes_on_the_results": {"notes": ["DFT reaches this structure both by itself and after a learned potential has taken the relaxation's first steps. No distortion of lower symmetry was looked for, except any that an order of spins or orbitals brings, so the crystal may be unstable against one.", "Its volume ends 6% smaller than in the measured structure from which it began. The calculation leaves out thermal and zero-point expansion.", "The strongest bonds, judged by their lengths, form separate CdC₁₁N₃H₁₇Cl₂ groups, and the shortest contact between those is H–H at 2.06 Å. Between atoms other than H it is C–C at 3.32 Å.", "No moments survive from a start with parallel spins.", "The band gap is direct, at the zone-boundary point k = (−0.5, 0.5, 0.5). The valence bands are as high at the zone-boundary point k = (0.5, −0.5, 0), to within 0.01 eV. Here k is in the reciprocal axes of the conventional cell."]}, "run_times": {"relaxation_and_ground_state": ["The learned potential PET-MAD, first guess at the structure, which DFT may not use (68 atoms): 54 s on 4 vCPUs (AMD EPYC).", "r²SCAN+rVV10 single point, 2 runs (68 atoms, 18 k-points, spin-polarised): 27 to 35 s each on 16 vCPUs (Intel Xeon).", "r²SCAN+rVV10 relaxation, 4 runs (68 atoms): from 25 s (12 k-points, 13 steps) to 30 s (60 k-points, 2 steps) on 16 vCPUs, summing to 1.8 min.", "r²SCAN+rVV10 single point with band energies, 3 runs (68 atoms, 18 k-points): from 22 s (bands at 15 k-points) to 58 s (bands at 96 k-points) on 16 vCPUs (Intel Xeon), summing to 1.9 min.", "Together these used 81 vCPU-minutes."]}}